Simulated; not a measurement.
{"formula": "Ag4GeSb3Te8", "space_group": "R-3m", "property": "Bader charges", "method": {"name": "r²SCAN+rVV10, with Bader's analysis of the density", "program": "our DFT code", "known_error": "In our tests on over 100 crystals, our DFT code's and VASP's mean charges of an element differed by 0.01 e in the median, and by about 0.3 e at most, in perchlorates, where our DFT code's match a calculation with all the electrons."}, "notes": ["A Bader charge is not an oxidation state: in a salt it's usually smaller, and in an alloy it also counts how the atoms share the space.", "Our own script averages the atoms' charges, and gives any maximum of the density on a bond between two like atoms of a non-metal or metalloid to those atoms.", "Electrons between the atoms, as in an electride, count as an atom's unless the density has a maximum there.", "The values leave out spin–orbit coupling."], "values": {"mean_charges_e": {"Ag": 0.2, "Ge": 0.44, "Sb": 0.58, "Te": -0.37}, "mean_basin_volumes_Å3": {"Ag": 20.4, "Ge": 20.4, "Sb": 25.1, "Te": 31.9}}, "structure": {"cell": {"a": 8.544, "c": 20.531}, "sites": [["Ag", "3a", 0, 0, 0], ["Ag", "9e", 0.5, 0, 0], ["Ge", "3b", 0, 0, 0.5], ["Sb", "9d", 0.5, 0, 0.5], ["Te", "6c", 0, 0, 0.2545], ["Te", "18h", 0.1636, 0.8364, 0.5862]], "relaxed_in": "r²SCAN+rVV10", "starting_structure": "a calculated one from the Alexandria database"}, "ground_state": {"method": "r²SCAN+rVV10", "program": "our DFT code", "energy_above_hull_meV_per_atom": 13, "magnetic_order": "none"}, "run_times": {"this_property": ["Our DFT code, r²SCAN+rVV10 single point with Bader charges (16 atoms, 8×8×8 k-mesh): 29 s on 16 vCPUs (AMD EPYC)."]}}